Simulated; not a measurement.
{"formula": "YOF", "space_group": "R-3m", "property": "point defect", "of": {"defect": "Hf on Y's site"}, "method": {"name": "r²SCAN supercell at one k-point, searched from several starting structures in PBEsol, relaxed in VASP, given its energies by single points in our DFT code, corrected for its size, and set against HSE06's band edges, with VASP's changes of energy in a larger supercell of 132 atoms", "program": "VASP 6.6.1 for the supercells' structures, with our DFT code for their energies, our DFT code for the band edges and the permittivity, and pydefect 0.10.1 for the correction", "known_error": "Twenty donors' levels were 0.15 eV from measured ones on average, but the seven deeper than 0.1 eV were 0.4 off and the worst 1.4; formation energies were 0.5 eV off for Schottky and Frenkel pairs, nearly all in halides, and a like calculation of neutral oxygen vacancies was 0.8 eV off; those tests had no larger supercell. All those tests but the oxygen vacancies' had VASP's energies for the supercells, and not our DFT code's. The cells weren't relaxed again in our DFT code, which would usually change the energies only slightly."}, "notes": ["Charges from +1 to −1 were calculated, in a supercell of 66 atoms whose images lie 10.0 Å apart. There, at one mean-value k-point, away from Γ, VASP relaxed eleven defect structures with PBEsol, and then, with r²SCAN, the best at each charge that the defect held. A relaxation stops, often at its first step in the second functional, once it is predicted to gain under 4 meV more in the first or 8 meV in the second, and that gain is counted. One that runs out of steps may have up to 50 meV left. The size correction (after Kumagai and Oba) uses a static permittivity of 11.7 to 12.5 by axis.", "Where Hf has a partly filled d or f shell, its levels are less sure, since r²SCAN misplaces such a shell.", "The remaining notes are on the crystal's structure and ground state.", "The gap in r²SCAN is typically 20 to 30% too narrow, by our tests."], "caution": "Some of these results are doubtful; see the notes after them.", "values": {"host_band_gap_eV": 6.64, "stable_charges": null, "transition_levels": [{"charges": "+1/0", "above_valence_band_eV": null, "below_conduction_band_eV": null}], "formation_energy_with_fermi_level_at_valence_band_top_eV": {"+1": -4.12, "0": null}, "formation_energy_with_fermi_level_in_mid_gap_eV": -0.8, "growth_for_these_energies": {"favours_the_defect": "most", "chemical_potentials_from_elements_at_0_K_eV": {"Hf": -0.06, "Y": -1.39}, "in_equilibrium_with": ["solid Hf₆O (structure by analogy)", "solid Y₃O₂F₅ (structure by analogy)", "solid Y₂Hf₄O₁₁ from our own calculations"]}}, "structure": {"cell": {"a": 3.797, "c": 18.905}, "sites": [["Y", "6c", 0, 0, 0.2415], ["O", "6c", 0, 0, 0.1213], ["F", "6c", 0, 0, 0.3696]], "relaxed_in": "r²SCAN", "starting_structure": "a measured one from the Crystallography Open Database"}, "ground_state": {"method": "r²SCAN", "program": "our DFT code", "energy_above_hull_meV_per_atom": 0, "magnetic_order": "none"}, "notes_on_the_results": {"notes": ["Aligned by the mean electrostatic potential, HSE06's valence-band top lies 0.75 eV below r²SCAN's, and its conduction-band bottom 0.39 eV above r²SCAN's, whose gap is 5.50 eV with the supercell's settings. Unless it is said below, a deep level stays put while those edges move, so its depth changes by that edge's shift.", "The formation energies and levels are from single points in our DFT code with r²SCAN, at the same k-point, on the structures that VASP relaxed: the perfect cell's and the defect's at charges of +1, 0 and −1. The elements' energies are our DFT code's too, as the chemical potentials are. The structures, the spins, the orbitals that decide which states count, the trapped electron's binding and the changes in the larger supercell are VASP's. So are r²SCAN's own gap and band edges above.", "With r²SCAN, VASP also relaxed the states that are stable or nearly so in a larger supercell, of 132 atoms whose images lie 12.8 Å apart, and corrected them likewise. That changed their energies by +0.01 eV at +1 and +0.11 eV at −1. The results include those changes, while the structures and any other state's energy are the first cell's. Counting from the valence-band top, the first cell alone gave (+1/−1) unsettled at 5.84 eV.", "The level (+1/0) isn't settled: at a charge of 0, the search for a trapped electron found only one that has at most a quarter of its orbital on any one atom, and whose depth this method can't give. Such a carrier can still be a small polaron that one atom shares with its neighbours. By r²SCAN or r²SCAN+rVV10, with the self-interaction taken out, most that we examined had over two thirds of their orbital on seven atoms.", "At a charge of +1, it has 4 O at 2.05 to 2.09 Å and 4 F at 2.37 to 2.51 Å, where Y had 4 O at 2.26 Å and 4 F at 2.43 Å. At a charge of −1, it has 4 O at 2.01 to 2.07 Å and 4 F at 2.37 to 2.54 Å, where Y had 4 O at 2.26 Å and 4 F at 2.43 Å.", "These further numbers aren't settled. A state at a charge of 0 isn't counted, since a carrier might trap itself more deeply. If it is counted, then by r²SCAN's own states, at +1, 0 and −1, (+1/0) lies 0.85 eV below the conduction-band bottom, and (0/−1) lies 0.64 eV below the conduction-band bottom. At a charge of 0 the search for a trapped electron found one that is bound by 1.11 eV, but only 16% of it lies on its leading atom. The distortion that traps the electron costs 1.22 eV, so that its light would peak at 4.31 eV.", "At a charge of −1, but for the move of the conduction-band bottom to HSE06's, electrons are bound hardly more deeply than in the perfect crystal, if at all, and may lie on the host. So that charge isn't counted. Whether a charge more negative than 0 is stable isn't known, since that turns on an energy that this method can't give.", "These numbers aren't settled, and are only for information. The charges that came out stable are +1 and −1. With the Fermi level at the valence-band top, the formation energy came out at 2.40 eV or less at a charge of 0 and 7.67 eV at −1. A bound isn't a run's energy, but that of the next charge with a weakly bound carrier added. Counted from the valence-band top, the runs put the level (+1/−1) at 5.90 eV.", "F₂ and O₂ are taken as no richer than at 1000 K and 1 bar, and all else is at 0 K. With the Fermi level less than 4.12 eV above the valence-band top its energy is below zero, so it would form until it had pushed the Fermi level back.", "Only the nearest neighbours are listed, so longer bonds may be left out. HSE06 often makes so wide a gap too narrow, by a few tenths of an eV or, in the widest, by over 2 eV, so levels may lie further from one edge or both than is given, and one just inside the true gap may be missed. The edges' error also passes into the formation energies of charged states, and of those with a shallow or localised carrier."]}, "run_times": {"this_property": ["Our DFT code, r²SCAN single point, 5 runs: from 3 s (6 atoms, 108 k-points) to 70 s (66 atoms, 1 k-point, spin-polarised) on 4 vCPUs, summing to 2.2 min.", "Our DFT code, HSE06 single point with band energies (6 atoms, 64 k-points, bands at 4 k-points): 24 s on 16 vCPUs (Intel Xeon).", "Our DFT code, r²SCAN single point with band energies (6 atoms, 256 k-points, bands at 4 k-points): 3 s on 4 vCPUs (AMD EPYC).", "Our DFT code, r²SCAN DFPT Γ-point phonons, permittivity and Born charges with their ground state (6 atoms, 108 k-points, 108-point k-mesh for the density and further k-points of its own for the field's response): 9 s on 4 vCPUs (AMD EPYC).", "pydefect, finite-size charge corrections, 21 runs: 2 s each on 4 vCPUs (AMD EPYC), summing to 42 s.", "Its runs, timed or not, include those on the perfect crystal, and any on an element, but not those behind its hull of competing phases."]}}